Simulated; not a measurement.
{"formula": "SrPdF6", "space_group": "R-3", "property": "refractive index and optical absorption", "method": {"name": "r²SCAN by independent particles, moved to HSE06's gap, without excitons, local fields, phonons or spin–orbit coupling", "program": "dft", "known_error": "In our tests on 54 crystals with direct gaps over 1.2 eV, it missed the refractive index measured below the gap by 3% on average, while Abbe numbers were about a quarter too high, and absorption near the edge was often only half the measured."}, "notes": ["If this gap lies between the filled and the empty d levels of Pd, excitations within that shell can absorb light far below it.", "The onsets share the error of HSE06's gap. We have no test on such crystals, and in our tests on nine compounds of Pd, Pt or Ir without moments, none an oxide, fluoride or chloride, HSE06 missed the measured gap by 0.3 eV on average, either way.", "Coordinates of k are in the reciprocal axes of the conventional cell.", "The remaining notes are on the crystal's structure and ground state.", "In our tests on compounds of Rh, Ir, Pd, Pt or Au with oxygen or a halogen, the gap in r²SCAN was typically 30 to 50% narrower than HSE06's, which may itself be too wide."], "values": {"refractive_index_at_long_wavelengths": 1.76, "electronic_permittivity": 3.08, "refractive_index_at_589_nm": 1.79, "refractive_index_at_589_nm_by_polarisation": {"across c": 1.76, "along c": 1.86}, "birefringence_at_long_wavelengths": 0.098, "birefringence_at_589_nm": 0.107, "abbe_number": 29, "onset_of_direct_absorption_at_1_per_μm_eV": 4.45, "onset_above_band_gap_eV": 0.09, "onset_of_direct_absorption_at_10_per_μm_eV": 4.74, "direct_absorption_at_589_nm_per_μm": 0, "efficiency_of_an_ideal_solar_cell_0.5_μm_thick_by_direct_absorption_percent": 0.0}, "structure": {"cell": {"a": 7.133, "c": 6.892}, "sites": [["Sr", "3a", 0, 0, 0], ["Pd", "3b", 0, 0, 0.5], ["F", "18f", 0.068, 0.2345, 0.6745]], "relaxed_in": "r²SCAN", "starting_structure": "a guess, made by putting other elements into another crystal's structure, and relaxing or resizing it with learned potentials"}, "ground_state": {"method": "r²SCAN", "program": "dft", "energy_above_hull_meV_per_atom": 0, "magnetic_order": "none"}, "notes_on_the_results": {"notes": ["Every transition is moved up by 1.77 eV, which makes the least direct gap 4.43 eV, as in HSE06. The band gap in HSE06 is 4.35 eV, and without phonons nothing is absorbed between the two.", "The transition across r²SCAN's least direct gap, at the zone-boundary point k = (0.5, 0.5, 0), is forbidden or nearly so: its Kane energy 2|p|²/m is under 0.01 eV. The first transition at that point whose mean Kane energy is 1 eV or more lies 2.12 eV higher.", "The polarisations' onsets lie close together: their spread, from where one reaches 1 per μm to where all do, is 0.01 eV.", "Up to 11 eV, the mean ε₂, smoothed, has peaks of 1.1 at 4.8 eV, 6.1 at 6.6 eV, 5.5 at 7.5 eV and 5.4 at 8.1 eV."]}, "run_times": {"this_property": ["HSE06 single point with band energies (8 atoms, 100 k-points, bands at 3 k-points): 13 s on 16 vCPUs (AMD EPYC).", "r²SCAN single point with independent-particle optics, 2 runs (8 atoms, 160 k-points): 8 s (1 k-point for the optics, 23 empty bands) and 2.1 min (34 empty bands) on 4 vCPUs (AMD EPYC).", "Together these used 12 vCPU-minutes."]}}